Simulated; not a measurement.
{"property": "adsorption energy", "adsorbate": "Se(SiMe3)2", "adsorbate_name": "bis(trimethylsilyl)selenium", "adsorbate_formula": "C6H18SeSi2", "surface": "bare Cu(111)", "series": ["Adsorption of Se(SiMe3)2 on the metals, nitrides and oxides that meet in selective deposition, changing the surface"], "definition": "The energy of the slab with one adsorbate, less those of the relaxed clean slab and the free adsorbate, so that a negative one means binding. It has no zero-point, thermal or spin–orbit term.", "method": "Plane-wave PAW DFT, with a dipole correction and Gaussian smearing of 0.2 eV, extrapolated to none. r²SCAN+rVV10 relaxed the slabs at a cutoff of 570 eV with a shifted 2×2 mesh, and their energies are single points with a shifted 3×3 mesh. rev-vdW-DF2 and vdW-DF2 each relaxed the lowest structure and its references again, with no search of its own (so a looser form may be lower in it) and with the slab scaled to its own lattice, at 510 eV (570 for vdW-DF2). The free adsorbate is in a box, at Γ with 0.01 eV of smearing, relaxed from a conformer that the learned potential OrbMol chose. The DFT code's cutoffs are the middle of a smooth edge, and its single points have its search for lower electronic states. The slab's runs have no spin.", "slab": "The slab was cut from the bulk crystal, with 4 atomic layers. The lowest 2 are held at the bulk's places. Its pattern was then repeated in a wider cell. Its cell has 108 Cu, and one adsorbate on one side, which is 0.67 per nm².", "search": "The learned potential PET-MAD with D3 and another learned potential proposed poses from 240 starts and 48 further moves. DFT took a few steps in 11 trials, and went on to relax 4. The search was for the whole molecule, and didn't look for its reactions, whose products may lie much lower. Starts were put in contact, so a barrier may lie between the gas and a structure here.", "known_errors": "Against 16 measured energies of NH₃ and small organic molecules on Cu, Ag, Au and Pt, r²SCAN+rVV10 failed our check. It missed them by 0.22 eV on average (31% of their mean), always binding too strongly, and changes between like cases by 0.22 eV (42%). The other methods' errors in the energies were 11% in rev-vdW-DF2, 34% in vdW-DF2 and 55% in RPBE (4 cases). None of those adsorbates had Se or Si. Against the RPA on its own structures, on Cu, Ru, Mo and TiN, r²SCAN+rVV10 bound molecules more strongly by 0.42 eV on average (44%, in 38 cases), and atoms and radicals by 0.45 eV (12%, in 17). rev-vdW-DF2 did so by 21% and 13%. In 70 random cases, two searches that were at least as thorough as this one differed by over 0.05 eV in five (by up to 1.2 eV, or about 50%), and in a sixth only one of them found a minimum with the molecule whole. So a lower structure is missed in a few per cent or more. In 25 cases, 1.3 to 2 times the area moved the energy by 0.02 eV on average (1%), and 0.19 at most. On ten metallic faces two more held layers moved CO's and O's energies by 0.06 eV on average (2%), and by 0.13 at most.", "adsorption_energy_eV": {"r²SCAN+rVV10": -1.23, "rev-vdW-DF2": -1.0, "vdW-DF2": -0.74}, "agreement": "The 3 functionals agree on the sign. They span 0.49 eV, or 40% of r²SCAN+rVV10's value.", "lower_product_from_another_start": {"about": "So in r²SCAN+rVV10 the whole adsorbate is at best metastable. The barrier to this wasn't calculated and may be high, and other products may lie lower.", "binding": "It is split into C3H9SeSi (bonded to the surface's Cu) and C3H9Si (bonded to the surface's Cu). Within the adsorbate 1 Se–Si bond opened.", "energy_from_the_same_zero_eV": {"r²SCAN+rVV10": -1.97, "rev-vdW-DF2": -1.49, "vdW-DF2": -0.7}}, "log10_of_the_desorption_rate_per_s": {"about": "Only an estimate, which takes the binding energy for the barrier. Its prefactor of 1e16 per second is assumed, and could be off by two or three powers of ten. Each 0.1 eV of error in the energy is about another, and r²SCAN+rVV10 mostly binds too strongly, so the true rate is probably higher, and may lie outside the range. A reaction may come first.", "150 °C": {"r²SCAN+rVV10": 1, "range_over_the_functionals": [1, 7]}, "300 °C": {"r²SCAN+rVV10": 5, "range_over_the_functionals": [5, 9]}}, "in_r²SCAN+rVV10": {"geometry": {"about": "A bond here is a distance within 0.4 Å of the sum of two covalent radii, or 0.3 Å with H.", "binding": "Its Se is bonded to 1 Cu of the surface.", "bonds_to_the_surface": {"adsorbate Se (which had bonds to 2 Si) to surface Cu": {"ang": [2.56], "bond_index_ICOBI": [0.18]}}, "height_of_its_lowest_Se_over_the_outermost_Cu_ang": 2.67, "its_most_changed_bonds_free_and_adsorbed_ang": {"Se–Si": [[2.292, 2.351], [2.292, 2.348]], "Si–C": [[1.867, 1.857], [1.869, 1.859], [1.867, 1.859], [1.87, 1.863]]}, "angles_free_and_adsorbed_deg": {"at its bonded Se": [[103.1], [101.3]]}, "largest_move_in_the_slab_but_for_H_ang": {"Cu": 0.17}, "shortest_distance_to_its_periodic_images_ang": 5.51}, "parts_of_the_energy_eV": {"straining_the_slab": 0.07, "straining_the_adsorbate": 0.1, "between_its_periodic_images_without_the_slab": 0.0, "joining_the_two_in_those_shapes": -1.4}, "rVV10's_term_within_the_whole_eV": -0.71, "bader_charges_e": {"net_on_the_adsorbate's_atoms": 0.09, "at_its_closest_bonds_before_and_after": {"adsorbate Se (which had bonds to 2 Si)": [-1.32, -1.17], "surface Cu": [-0.03, 0.07]}}, "dipole_of_the_free_adsorbate_debye": 1.78, "work_function_clean_and_covered_eV": [4.94, 3.72], "d_band_centre_of_the_clean_site_from_the_fermi_level_eV": {"Cu": -2.6}, "other_relaxed_structures": [{"binding": "No atom of it is within bonding distance of the surface, and it has no ordinary hydrogen bond.", "energy_from_the_same_zero_eV": -0.77}], "structure": {"about": "In Å, from the slab's nearest atom, with z along the outward normal.", "cell_ang": [[13.081, 0.0, 0.0], [-6.541, 11.329, 0.0], [0.0, 0.0, 30.0]], "adsorbate": ["Se -2.04 1.78 2.70", "C -1.32 -1.24 4.23", "Si -0.60 0.46 4.00", "C -0.28 1.35 5.61", "C 1.03 0.35 3.11", "H -2.23 -1.24 4.83", "H -1.56 -1.69 3.26", "H -0.59 -1.88 4.73", "H 0.50 0.81 6.15", "H -1.15 1.42 6.26", "H 0.08 2.36 5.42", "H 1.40 1.33 2.78", "H 0.96 -0.30 2.23", "H 1.77 -0.09 3.78", "C -4.90 -0.09 3.40", "Si -4.07 1.51 3.85", "C -3.77 1.57 5.69", "C -5.09 2.99 3.37", "H -4.25 -0.96 3.55", "H -5.21 -0.10 2.35", "H -5.80 -0.22 4.00", "H -3.25 0.69 6.07", "H -3.23 2.46 6.00", "H -4.76 1.60 6.17", "H -5.31 3.01 2.30", "H -6.05 2.96 3.90", "H -4.59 3.93 3.63"], "nearest_atoms_of_the_slab": ["Cu 0.00 0.00 0.00", "Cu -4.38 0.01 0.01", "Cu -4.39 2.54 0.00", "Cu -2.19 1.27 0.20", "Cu 2.18 -1.25 0.01", "Cu -6.56 3.80 0.02", "Cu 2.18 1.28 0.01", "Cu -6.55 -1.25 0.02", "Cu -6.56 1.27 0.01", "Cu -4.37 5.06 0.02", "Cu -0.01 -2.51 0.03", "Cu -2.18 -1.26 0.03", "Cu 0.01 2.55 0.01", "Cu -2.18 3.81 0.03", "Cu -4.37 -2.51 0.03", "Cu 2.18 3.80 0.03", "Cu -2.19 -3.77 0.04"]}}, "as_the_other_functionals_relaxed_it": {"rev-vdW-DF2": {"lattice_longer_by_percent": 1.3, "bond_from_its_Se_to_Cu_ang": 2.62}, "vdW-DF2": {"lattice_longer_by_percent": 5.4, "binding": "Its Se is near enough to the surface's Cu for a long or partial bond.", "distance_from_its_Se_to_Cu_ang": 3.09}}, "orbital_levels_from_the_vacuum_eV": {"about": "An empty level within 1.2 eV of the vacuum is left out.", "r²SCAN+rVV10": {"free_adsorbate": {"highest_filled": -5.53}}}, "runs_below": "They are those on the slab with its adsorbate, and any that ran out of memory. The references' had like inputs, and are left out with their warnings. The first steps were stopped after six on purpose, which the DFT code can call a failure.", "run_times": ["relaxations with a learned potential, and not DFT (135 atoms): 31 s on one shared H100.", "search for poses with the learned potential PET-MAD-S 1.6.0 and D3 (135 atoms): 1,731 s on 16 vCPUs (AMD EPYC).", "r²SCAN+rVV10 first steps from several poses in the DFT code, 4 runs (135 atoms): 1,176 to 4,062 s each on 8 vCPUs (AMD EPYC, Intel Xeon).", "r²SCAN+rVV10 relaxation, 4 runs (135 atoms): 195 to 2,119 s each on 8 vCPUs (AMD EPYC).", "r²SCAN+rVV10 single point, 4 runs (135 atoms): 681 to 1,518 s each on 16 vCPUs (AMD EPYC).", "rev-vdW-DF2 relaxation, 2 runs (135 atoms): 620 to 1,372 s each on 8 vCPUs (AMD EPYC).", "rev-vdW-DF2 single point, 2 runs (135 atoms): 205 to 224 s each on 16 vCPUs (AMD EPYC).", "run in the DFT code that needed more memory, 2 runs: 201 to 304 s each on 8 vCPUs (AMD EPYC, Intel Xeon).", "vdW-DF2 relaxation, 2 runs (135 atoms): 609 to 1,119 s each on 16 vCPUs (AMD EPYC).", "vdW-DF2 single point, 2 runs (135 atoms): 92 to 134 s each on 32 vCPUs (AMD EPYC)."]}